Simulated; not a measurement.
{"formula": "C7H15NO4", "space_group": "P2_1", "property": "spin–orbit splittings at the band edges", "method": {"name": "r²SCAN with spin–orbit coupling", "program": "dft", "known_error": "In our tests on 11 semiconductors with no atom heavier than tellurium, r²SCAN's split-off energies were typically 5% under the measured ones (in Carrier and Wei, arXiv:cond-mat/0403409), while its gaps are usually too narrow, and its spin splittings have had only one test against measurement (Sakano et al., arXiv:1205.3005)."}, "notes": ["The bands, and so the gap, were made self-consistent with spin–orbit coupling, with no atom moved.", "Coordinates of k are in the reciprocal axes of the conventional cell.", "The remaining notes are on the crystal's structure and ground state.", "In a crystal of molecules, the gap in r²SCAN+rVV10 was typically 35 to 45% narrower than by G₀W₀ in our tests."], "values": {"r²SCAN_gap_without_the_coupling_eV": 5.86, "r²SCAN_gap_with_the_coupling_eV": 5.86, "valence_top_at": "near k = (0.04, 0, 0.42)", "conduction_bottom_at": "near k = (0.33, 0, −0.5)", "valence_spin_splitting_meV": 1, "valence_spin_splitting_coefficient_α_eV_Å": "under 0.05", "conduction_spin_splitting_meV": 0}, "structure": {"cell": {"a": 5.966, "b": 7.05, "c": 9.842, "beta": 105.64}, "sites": [["C", "2a", 0.0173, 0, 0.2238], ["C", "2a", 0.1152, 0.3451, 0.2849], ["C", "2a", 0.1278, 0.9239, 0.7813], ["C", "2a", 0.1745, 0.3069, 0.4437], ["C", "2a", 0.2041, 0.1905, 0.0774], ["C", "2a", 0.374, 0.1584, 0.4694], ["C", "2a", 0.4122, 0.1207, 0.3248], ["H", "2a", 0.0285, 0.1822, 0.5749], ["H", "2a", -0.0107, 0.9898, 0.3281], ["H", "2a", 0.0315, 0.2097, 0.0062], ["H", "2a", 0.1024, 0.8727, 0.2], ["H", "2a", 0.1462, 0.5274, 0.8542], ["H", "2a", 0.2374, 0.4503, 0.2644], ["H", "2a", 0.2334, 0.4394, 0.4998], ["H", "2a", 0.285, 0.064, 0.0482], ["H", "2a", 0.314, 0.3139, 0.0778], ["H", "2a", 0.3187, 0.0309, 0.5145], ["H", "2a", 0.3641, 0.732, 0.056], ["H", "2a", 0.4599, 0.9761, 0.3049], ["H", "2a", 0.4634, 0.7193, 0.6996], ["H", "2a", 0.4509, 0.1516, 0.813], ["H", "2a", 0.4665, 0.7101, 0.457], ["O", "2a", 0.0257, 0.7403, 0.5197], ["O", "2a", 0.1631, 0.084, 0.7331], ["O", "2a", 0.2686, 0.8349, 0.8761], ["O", "2a", 0.3859, 0.6929, 0.1533], ["N", "2a", 0.1794, 0.1628, 0.2225]], "relaxed_in": "r²SCAN+rVV10", "starting_structure": "a measured one from the Crystallography Open Database"}, "ground_state": {"method": "r²SCAN+rVV10", "program": "dft", "energy_above_hull_meV_per_atom": 137, "magnetic_order": "none"}, "notes_on_the_results": {"notes": ["Without the coupling, neither edge is a threefold level that lies clear of the other bands, so no split-off energy is given.", "Spins at the valence edge: the band's two branches lie within 1 meV of each other. Near the zone-boundary point k = (0, 0, 0.5) they have no splitting that is linear in k, or one with a coefficient under 0.05 eV Å.", "Spins at the conduction edge: the band's two branches lie within 1 meV of each other. The edge lies 0.182 Å⁻¹ from the zone-boundary point k = (0.5, 0, −0.5), where time reversal makes them meet, and 4.7 meV lower than the band there. That is more than the splitting, so the edge has been moved by something else, and no linear coefficient describes it."]}, "run_times": {"this_property": ["r²SCAN single point, 2 runs (54 atoms): 10 s (24 k-points) and 21 s (108 k-points) on 16 vCPUs (AMD EPYC).", "r²SCAN single point with band energies, 2 runs (54 atoms, 24 k-points): 15 s (bands at 41 k-points) and 25 s (bands at 80 k-points) on 16 vCPUs (AMD EPYC).", "r²SCAN+SOC single point with band energies (54 atoms, 24 k-points, with a search for the band edges over many further k-points): 70 s on 16 vCPUs (AMD EPYC).", "Together these used 38 vCPU-minutes."]}}